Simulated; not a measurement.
{"formula": "EuIrGe3", "space_group": "I4mm", "property": "relaxed structure and ground state", "method": {"name": "PBE+D3", "program": "dft", "in_general": "The crystal is relaxed with density functional theory in a plane-wave PAW code, using PBE+D3, with spin. That is PBE, a GGA functional, with the D3(BJ) correction for dispersion forces. DFT starts from a learned potential's guess (PET-MAD or PET-OMat) where that lies near the starting structure, and from the starting structure too where the guess goes far. A few collinear magnetic orders are tried wherever a moment survives, and the relaxation keeps the starting symmetry unless such an order lowers it. All this is at 0 K, for perfectly ordered crystals, without zero-point energy, spin–orbit coupling or a Hubbard U."}, "notes": ["Eu's 4f electrons are in the valence. Functionals often place such levels poorly, and we haven't tested PBE+D3 on them."], "values": {"volume_Å3_per_atom": 19.42, "density_g_per_cm3": 9.61, "formation_energy_eV_per_atom": -0.649, "band_gap_eV": 0.0, "magnetic_order": "antiferromagnetic", "net_spin_moment_μB_per_formula_unit": 0.0, "largest_atomic_spin_moment_μB": 6.68}, "structure": {"cell": {"a": 4.397, "c": 10.04}, "sites": [["Eu", "2a", 0, 0, 0], ["Ir", "2a", 0, 0, 0.3476], ["Ge", "2a", 0, 0, 0.5847], ["Ge", "4b", 0, 0.5, 0.2408]], "relaxed_in": "PBE+D3", "starting_structure": "a calculated one from the Materials Project", "before_relaxation": {"space_group": "I4mm", "cell": {"a": 4.472, "c": 10.135}, "sites": [["Eu", "2a", 0, 0, 0], ["Ir", "2a", 0, 0, 0.3474], ["Ge", "2a", 0, 0, 0.584], ["Ge", "4b", 0, 0.5, 0.2447]]}}, "notes_on_the_results": {"notes": ["Relaxed EuIrGe₃: space group I4mm, 5 atoms in the primitive cell, 19.42 Å³ per atom, 9.61 g/cm³", "Neighbours: Eu has 12 Ge (4 at 3.22, 4 at 3.27 and 4 at 3.41 Å) and 5 Ir (4 at 3.47 and 1 at 3.49 Å). Ir has 5 Ge (1 at 2.38 and 4 at 2.45 Å) and 5 Eu (4 at 3.47 and 1 at 3.49 Å). Ge1 has 1 Ir at 2.38 Å, 4 Ge at 2.70 Å and 4 Eu at 3.22 Å. Ge2 has 2 Ir at 2.45 Å (128° apart), 2 Ge at 2.70 Å and 4 Eu (2 at 3.27 and 2 at 3.41 Å) [4 more Ge at 3.11 Å].", "Formation energy: −0.649 eV per atom, from bcc Eu (space group Im-3m, antiferromagnetic in PBE+D3), fcc Ir (space group Fm-3m) and Ge (space group Fd-3m).", "Magnetism: antiferromagnetic, with no net moment. Spins are opposed in half of the Eu–Eu pairs at 4.40 Å and in half at 5.91 Å. The spins form alternating (101) layers, 4.0 Å apart. The moments within atomic spheres, whose radii are about 0.4 of each atom's shortest bond and so grow with it, are Eu ±6.68 μB.", "This is the lowest state found from four collinear starts. On the structure relaxed from parallel spins, rougher runs with fewer k-points give the states these energies in meV per Eu, by the share of Eu–Eu pairs that are opposed: this order (half at 4.40 Å and half at 5.91 Å), −6.2; none at 4.40 Å and all at 5.91 Å, −6.1; all at 4.40 Å and half at 5.91 Å, −6.0; parallel, 0. With the full k-points, and relaxed only where that promised a gain, this state lies 7.5 meV per Eu below parallel spins. Relaxing this order promised next to no gain, so its structure is the one to which the parallel start relaxed.", "Band gap (PBE+D3): none, so it is a metal. The density of states at the Fermi level, averaged over about 0.1 eV, is 0.52 per eV per atom."]}, "run_times": {"this_calculation": ["PBE+D3 single point, 10 runs (spin-polarised): from 9 s (5 atoms, 5×5×5 k-mesh) to 43 s (10 atoms, 256 k-points, light settings) on 4 vCPUs (Intel Xeon), summing to 3.1 min.", "PBE+D3 single point (10 atoms, 512 k-points, spin-polarised): 42 s on 16 vCPUs (Intel Xeon).", "PBE+D3 relaxation (5 atoms, 400 k-points, spin-polarised, 5 steps): 22 s on 4 vCPUs (Intel Xeon).", "PBE+D3 single point with band energies (10 atoms, 512 k-points, bands at 314 k-points, spin-polarised): 81 s on 16 vCPUs (AMD EPYC).", "s-dftd3, D3 dispersion energies at several volumes (5 atoms): 1 s on 4 vCPUs (AMD EPYC).", "Together these used 47 vCPU-minutes."]}}